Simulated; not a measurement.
{"formula": "MnAl2SeS3", "space_group": "P1", "property": "lattice thermal conductivity", "of": {"temperature_K": 600}, "method": {"name": "the phonons' Boltzmann equation with three-phonon, four-phonon and isotope scattering but none by spins, and wave-like tunnelling between branches, on forces from r²SCAN", "program": "The DFT code, phono3py 4.13 and FourPhonon 1.3, with our own scripts for the force constants", "known_error": "In our test of r²SCAN near 300 K on 44 crystals that are bonded in three dimensions, it lay typically 13% above single crystals' measured values and 50% above polycrystals', and one in ten was off by a factor of 2. None of those was a metal or a magnet, or held hydrogen."}, "notes": ["Se and S are ordered here on sites with like surroundings, over which a real sample may mix them at random. The conductivity is the ordered model's. Scattering by disorder is left out, so the disordered alloy's may be several times lower, above all where it mixes unlike masses.", "The conductivity is a mean over directions, for the perfect lattice as it is at 0 K, whether or not that survives to this temperature.", "The force constants were fitted to the forces in 142 randomly displaced supercells, with Born charges found by perturbation theory with PBEsol+U, on the crystal as relaxed in that, with a U of 3.9 eV on Mn.", "The forces are those of the antiferromagnetic state that was calculated, at 0 K. Heat that the spins carry is left out, and so is their scattering of phonons. That scattering would lower the lattice's part, above all where the spins are disordered. In our test at 300 K, MnF₂, MnO and MnTe, and NiO and Fe₂O₃ with a U, came out at 0.7 to 1.4 times their measured conductivities, but Cr₂O₃ at 3.4 times.", "The strongest bonds set the cubic forces' share, which says little of a loosely held atom.", "The carriers' medians are weighted by the heat that each mode carries, and that of the free path needn't be the product of the other two. These medians follow whichever modes still carry the heat, so more scattering can raise them.", "Branches are counted from the lowest at each wavevector.", "The phonons' mesh has 1,573 wavevectors, and a listed mode's share of the heat is that of all its equivalent wavevectors together. The modes nearest Γ also stand for the longer waves that the mesh misses, so their shares, and those of the lowest frequencies, depend on the mesh.", "Tunnelling between branches is in the conductivity, and is left out of the shares of the heat and of the medians.", "An element's sites are numbered in the order in which the structure lists them.", "The heat capacity and the diffusivity too are the vibrations' alone.", "Wavevectors q are in the reciprocal axes of the conventional cell.", "The remaining notes are on the crystal's structure and ground state.", "r²SCAN can choose the wrong magnetic order, or give one to a crystal that really has none."], "caution": "The crystal's structure or ground state is in some doubt; see the notes after the results.", "values": {"conductivity_W_per_m_K": 4.2, "conductivity_by_axis_W_per_m_K": {"a": 3.7, "b": 3.8, "c": 4.5}, "principal_conductivities_W_per_m_K": [3.6, 3.9, 5.0], "isotopically_pure_conductivity_W_per_m_K": 4.2, "conductivity_in_100_nm_grains_W_per_m_K": 2.6, "conductivity_by_axis_within_one_100_nm_grain_W_per_m_K": {"a": 2.3, "b": 2.4, "c": 2.8}, "frequency_below_which_heat_is_carried_in_100_nm_grains_cm-1": {"50%": 56, "90%": 124}, "percent_of_heat_by_the_lowest_three_branches_in_100_nm_grains": 84, "lattice_thermal_diffusivity_mm2_per_s": 2.4, "isochoric_heat_capacity_MJ_per_m3_K": 1.76, "heat_carriers": {"median_free_path_nm": 52, "median_speed_km_per_s": 2.9, "median_lifetime_ps": 17, "percent_of_heat_capacity_that_carries_half_the_heat": 0.75}, "frequency_below_which_heat_is_carried_cm-1": {"50%": 45, "90%": 92}, "percent_of_heat_by_frequency_cm-1": {"0 to 20": 13, "20 to 40": 31, "40 to 60": 28, "60 to 80": 15, "80 to 100": 5, "100 to 120": 2, "120 to 140": 1, "140 to 160": 1, "over 160": 4}, "percent_of_heat_by_branch": {"1": 34, "2": 32, "3": 24, "4": 2, "5": 1, "6": 1, "7 to 21": 6}, "modes_that_carry_the_most_heat": [{"branch": 3, "at": "q = (1/13, 0, 0)", "equivalent_wavevectors": 2, "frequency_cm-1": 26, "speed_km_per_s": 4.9, "lifetime_ps": 50, "percent_of_heat": 1.7}, {"branch": 1, "at": "q = (1/13, 0, 0)", "equivalent_wavevectors": 2, "frequency_cm-1": 13, "speed_km_per_s": 3.1, "lifetime_ps": 120, "percent_of_heat": 1.6}, {"branch": 3, "at": "q = (0, 1/11, 0)", "equivalent_wavevectors": 2, "frequency_cm-1": 30, "speed_km_per_s": 4.8, "lifetime_ps": 43, "percent_of_heat": 1.6}, {"branch": 3, "at": "q = (0, 0, 1/11)", "equivalent_wavevectors": 2, "frequency_cm-1": 27, "speed_km_per_s": 4.6, "lifetime_ps": 50, "percent_of_heat": 1.5}, {"branch": 1, "at": "q = (0, 1/11, 0)", "equivalent_wavevectors": 2, "frequency_cm-1": 15, "speed_km_per_s": 3.3, "lifetime_ps": 84, "percent_of_heat": 1.5}, {"branch": 2, "at": "q = (1/13, 0, 0)", "equivalent_wavevectors": 2, "frequency_cm-1": 17, "speed_km_per_s": 3.4, "lifetime_ps": 92, "percent_of_heat": 1.4}, {"branch": 3, "at": "q = (1/13, 0, −1/11)", "equivalent_wavevectors": 2, "frequency_cm-1": 31, "speed_km_per_s": 5.3, "lifetime_ps": 33, "percent_of_heat": 1.3}, {"branch": 3, "at": "q = (0, 1/11, −1/11)", "equivalent_wavevectors": 2, "frequency_cm-1": 32, "speed_km_per_s": 5.1, "lifetime_ps": 32, "percent_of_heat": 1.3}], "heat_capacity_weighted_anharmonic_linewidth_percent_of_frequency": 2.2, "cubic_forces_at_classical_thermal_displacements_percent_of_harmonic": 26, "four_phonon_percent_of_heat_carrying_phonons_scattering": 14, "tunnelling_percent_of_conductivity": 3}, "structure": {"cell": {"a": 5.494, "b": 5.559, "c": 6.439, "alpha": 114.6, "beta": 114.72, "gamma": 90.59}, "sites": [["Mn", "1a", 0, 0, 0], ["Al", "1a", 0.2317, 0.7437, 0.4864], ["Al", "1a", 0.4859, 0.5074, 0.9936], ["Se", "1a", 0.5993, 0.1332, 0.7198], ["S", "1a", 0.1279, 0.6185, 0.7367], ["S", "1a", 0.3711, 0.4015, 0.2495], ["S", "1a", 0.8603, 0.8577, 0.2496]], "relaxed_in": "r²SCAN", "starting_structure": "a calculated one from the Open Quantum Materials Database"}, "ground_state": {"method": "r²SCAN", "program": "dft", "energy_above_hull_meV_per_atom": 4, "magnetic_order": "antiferromagnetic"}, "notes_on_the_results": {"notes": ["The direction of the lowest principal value lies 35° from a.", "The conductivity would be 17% higher without four-phonon scattering, and unchanged in the relaxation-time approximation.", "Our own correction for the longest sound waves, which phono3py's mesh samples poorly, gives 12% of the conductivity.", "The grains' walls are taken to scatter every phonon. The conductivity in grains includes 0.13 W/(m K) of tunnelling, which was calculated again with the walls' scattering added to the modes' widths. The values by axis within one grain include tunnelling.", "Tunnelling isn't calculated again for the mean values without four-phonon scattering and with one isotope of each element, but is held at 0.13 W/(m K).", "By the fitted force constants, the lowest optical mode at Γ is 96 cm⁻¹, with 38% of its kinetic energy on Se, 29% on Mn and 26% on S (13% on S1); and the lowest mode of the waves that double the cell, at q = (0, 1/2, 1/2), is 51 cm⁻¹, with 37% of its kinetic energy on Se, 24% on Mn, 23% on S (11% on S2) and 16% on Al. A mode can be low because its atoms are heavy, so these shares needn't show which atom is held most loosely.", "A separate calculation of its harmonic spectrum, by frozen waves, found no imaginary mode at its own wavevectors.", "The remaining notes are on the crystal's structure and ground state.", "Without a U, the gap in r²SCAN of a compound with moments on an open d shell can be several times too narrow."]}, "run_times": {"this_property": ["Drawing of randomly displaced supercells: 2 s on 4 vCPUs (AMD EPYC).", "r²SCAN single point, 146 runs (spin-polarised): from 12 s (42 atoms, 2×2×2 k-mesh) to 57 s (70 atoms, 6 k-points) on 16 vCPUs, summing to 58 min.", "PBEsol+U single point (14 atoms, 32 k-points, spin-polarised): 15 s on 4 vCPUs (AMD EPYC).", "PBEsol+U single point (14 atoms, 140 k-points, spin-polarised): 17 s on 16 vCPUs (AMD EPYC).", "PBEsol+U relaxation (14 atoms, 32 k-points, spin-polarised, 6 steps): 13 s on 16 vCPUs (AMD EPYC).", "PBEsol+U single point with band energies, 2 runs (14 atoms, 140 k-points, spin-polarised): 19 s (bands at 29 k-points) and 26 s (bands at 101 k-points) on 16 vCPUs (AMD EPYC).", "PBEsol+U DFPT permittivity and Born charges with their ground state (14 atoms, 60 k-points, further k-points of its own for the field's response, spin-polarised): 72 s on 16 vCPUs (AMD EPYC).", "phono3py and FourPhonon, phonon Boltzmann transport with three-phonon scattering and randomly sampled four-phonon processes, after a fit of force constants to given forces (7 atoms, 1,573 three-phonon q-points): 11 min on 16 vCPUs (AMD EPYC).", "Together these used 19 vCPU-hours."]}}